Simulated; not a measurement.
{"series": "TiCpCl* → TiCl* + (Cp)* (Cp is cyclopentadienyl, C5H5) on C54-TiSi₂(111)", "what_changes": "the layer that covers the face", "about": "These values are gathered from the members' own records, and the series may have further members that aren't given here. A pair of members is compared in the methods that have both. The methods disagree on it if two put it in opposite orders, each by more than any stated margin, and it's otherwise too close to tell if one is within that margin. Signs are counted likewise. A percentage is null where the mean size is within the margin. Agreement between methods doesn't show that they're right.", "quantities": [{"quantity": "the top above the reactants, in eV", "methods_and_checks": ["Plane-wave PAW DFT. rev-vdW-DF2 made the structures and vibrations, from starts that learned potentials proposed, and r²SCAN+rVV10, optB88-vdW and RPBE are single points on those structures. optB88-vdW is close kin to rev-vdW-DF2, so their agreement shows little. RPBE has no dispersion, so it binds large fragments too weakly, to the slab and to each other. A star marks what is adsorbed. Energies are electronic, with no zero-point energy unless they say so. PET-MAD ran with D3 dispersion. A covered cell keeps its whole layer, and no barrier to getting through that is counted. Against 15 barriers of small molecules on Ru, Rh, Ir and NiAl, derived from measurements (three are those of functionals that match molecular beams, one of them RPBE), the mean absolute error was 0.41 eV (46% of the mean size) in rev-vdW-DF2, 0.50 (55%) in r²SCAN+rVV10, 0.35 (39%) in optB88-vdW and 0.16 (18%) in RPBE. On average rev-vdW-DF2 put the 7 from the gas 0.56 eV (77%) too low, the 5 splittings on the surface 0.29 eV (31%) too low and the 3 recombinations 0.28 eV (22%) too high. In rev-vdW-DF2, 29 differences between them of over 0.2 eV (0.87 on average) were 58% off, and 86% had the right sign. So rev-vdW-DF2 missed our pass mark (0.2 eV and 25%, with differences under 50% off and 85% right in sign). RPBE met it. Trends between faces are barely tested. No measured case had a halogen, a precursor or a large ligand, or was on Mo or a silicide. That check is of clean faces. Among spectators only two values were checked, water's binding among O on Ru and CO's barrier to burning among O on Rh (with 0.44 of a layer, against the measured 0.5), and the mean absolute error was 0.18 eV (20% of the mean size) in rev-vdW-DF2, 0.33 (37%) in r²SCAN+rVV10, 0.18 (21%) in optB88-vdW and 0.27 (30%) in RPBE. These are too few for a pass."], "members": [{"member": "none", "note": "The saddle's mode hardly changes the reacting Ti–C distance, so it's mainly another motion, such as a turn, a slide or an approach to the slab.", "rev-vdW-DF2": 1.3, "r²SCAN+rVV10": 1.41, "optB88-vdW": 1.26, "RPBE": 1.2}, {"member": "Si*, 12 in the cell, or 8.8 a nm²", "note": "The saddle's mode hardly changes the reacting Ti–C distance, so it's mainly another motion, such as a turn, a slide or an approach to the slab. Its own record lists doubts.", "rev-vdW-DF2": 1.29, "r²SCAN+rVV10": 1.35, "optB88-vdW": 1.26, "RPBE": 1.21}], "agreement": {"margin": 0.05, "all methods but RPBE": {"on_each_member's_sign": {"agree": 2, "disagree": 0}, "on_each_pair's_order": {"agree": 0, "disagree": 0, "too_close_to_tell": 1}}, "all methods": {"on_each_member's_sign": {"agree": 2, "disagree": 0}, "on_each_pair's_order": {"agree": 0, "disagree": 0, "too_close_to_tell": 1}}, "r²SCAN+rVV10 against rev-vdW-DF2": {"on_each_member's_sign": {"agree": 2, "disagree": 0}, "on_each_pair's_order": {"agree": 0, "disagree": 0, "too_close_to_tell": 1}, "mean_difference": 0.085, "mean_absolute_difference_as_percent_of_the_mean_size": 6.6, "mean_absolute_difference_in_changes_between_members_as_percent_of_their_mean_size": null}, "optB88-vdW against rev-vdW-DF2": {"on_each_member's_sign": {"agree": 2, "disagree": 0}, "on_each_pair's_order": {"agree": 0, "disagree": 0, "too_close_to_tell": 1}, "mean_difference": -0.035, "mean_absolute_difference_as_percent_of_the_mean_size": 2.7, "mean_absolute_difference_in_changes_between_members_as_percent_of_their_mean_size": null}, "RPBE against rev-vdW-DF2": {"on_each_member's_sign": {"agree": 2, "disagree": 0}, "on_each_pair's_order": {"agree": 0, "disagree": 0, "too_close_to_tell": 1}, "mean_difference": -0.09, "mean_absolute_difference_as_percent_of_the_mean_size": 6.9, "mean_absolute_difference_in_changes_between_members_as_percent_of_their_mean_size": null}}}]}